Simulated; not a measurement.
{"formula": "Ca4AsNSe", "space_group": "I4mm", "property": "surface energy and band edges", "of": {"face": "(1 1 0)", "termination": "half a plane of Ca, with Ca2AsNSe at 1.64 Å beneath it as cut"}, "method": {"name": "r²SCAN on a slab, with HSE06 for the band edges that are marked so", "program": "dft", "known_error": "In our tests on ten faces, ionisation energies were on average 0.4 eV off in HSE06 and 0.8 in r²SCAN, and up to 1.1 and 1.7 too low (MgO), and seven faces' affinities 0.3 and 0.4 eV off on average, and up to 0.9 and 1.2; the surface energy is untested."}, "notes": ["The band edges are the crystal's own, and leave out the face's states in the gap.", "The cut leaves half of one plane on each side, and a face that ends in a whole plane can have very different values.", "The cut breaks 8.1 Ca–As (3.10 to 3.30 Å), 8.1 Ca–Se (3.19 to 3.30 Å) and 4.0 Ca–N (2.33 Å) bonds per nm², for the two new faces together.", "The slab is bare and stoichiometric. A learned potential (PET-OMat) chose its cut and starting positions, from which r²SCAN relaxed it, with its middle held. A reconstruction may have been missed.", "The remaining notes are on the crystal's structure and ground state.", "The gap in r²SCAN is typically 20 to 30% too narrow, by our tests."], "caution": "Some of these results are doubtful; see the notes after them.", "values": {"surface_energy_J_per_m2": 0.77, "ionisation_energy_eV": 2.21, "electron_affinity_eV": 0.9, "ionisation_energy_hse06_eV": 2.47, "electron_affinity_hse06_eV": 0.67, "gap_at_face_eV": 1.17, "empty_surface_states_below_conduction_bottom_eV": 0.14, "tensile_surface_stress_averaged_over_directions_N_per_m": 0.5, "outer_atoms_move_out_from_slab_middle_A": {"Ca": -0.35}}, "structure": {"cell": {"a": 4.637, "c": 15.121}, "sites": [["Ca", "2a", 0, 0, 0], ["Ca", "2a", 0, 0, 0.3279], ["Ca", "4b", 0, 0.5, 0.1597], ["As", "2a", 0, 0, 0.5237], ["N", "2a", 0, 0, 0.1725], ["Se", "2a", 0, 0, 0.8047]], "relaxed_in": "r²SCAN", "starting_structure": "a calculated one from the Alexandria database", "slab": {"atoms": 42, "thickness_A": 19.7, "surface_cell": {"a": 6.56, "b": 8.24, "gamma": 113.4}}}, "ground_state": {"method": "r²SCAN", "program": "dft", "energy_above_hull_meV_per_atom": 34, "magnetic_order": "none"}, "notes_on_the_results": {"notes": ["Those differ slightly, which adds to the error of any difference between the runs, and can by itself fail a check.", "The lowest of the face's empty states lies only 1.04 eV under the vacuum level, and so may reach well outside the face."]}, "run_times": {"this_property": ["The learned potential PET-OMat, first guess at the structure, which DFT may not use (7 atoms): 7 s on 4 vCPUs (Intel Xeon).", "The learned potential PET-OMat, screening and relaxations of candidate slabs, 5 runs (at most 128 atoms): from 24 s (1 face) to 2.7 min (14 faces) on 16 vCPUs, summing to 5.5 min.", "r²SCAN single point (21 atoms, 25 k-points, cell with vacuum): 48 s on 4 vCPUs (Intel Xeon).", "r²SCAN single point (21 atoms, 144 k-points, cell with vacuum): 40 s on 16 vCPUs (AMD EPYC).", "r²SCAN single point, 11 runs: from 8 s (7 atoms, 96 k-points) to 1.7 min (7 atoms, 1,260 k-points) on 4 vCPUs (Intel Xeon), summing to 6.0 min.", "r²SCAN single point, 20 runs: from 15 s (28 atoms, 12 k-points, cell with vacuum) to 7.6 min (84 atoms, 36 k-points, cell with vacuum) on 16 vCPUs, summing to 50 min.", "r²SCAN relaxation in a fixed cell, 10 runs (cell with vacuum): from 29 s (42 atoms, 6 k-points, 5 steps) to 5.8 min (84 atoms, 16 k-points, 5 steps) on 16 vCPUs, summing to 22 min.", "r²SCAN single point with band energies, 4 runs (cell with vacuum): from 52 s (42 atoms, 12 k-points, bands at 20 k-points) to 9.3 min (84 atoms, 36 k-points, bands at 14 k-points) on 16 vCPUs (AMD EPYC), summing to 20 min.", "r²SCAN single point with band energies, 2 runs (7 atoms, bands at 1 k-point): 6 s (75 k-points) and 7 s (147 k-points) on 4 vCPUs (Intel Xeon).", "HSE06 single point with band energies (7 atoms, 147 k-points, bands at 1 k-point): 36 s on 16 vCPUs (AMD EPYC).", "HSE06 single point, 4 runs (cell with vacuum): from 34 s (28 atoms, 4 k-points) to 5.3 min (56 atoms, 6 k-points) on 16 vCPUs (AMD EPYC), summing to 12 min.", "Together these used 30 vCPU-hours.", "These runs were for 7 cuts of its faces together."]}}